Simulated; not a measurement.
{"formula": "TlMnSn2Cl8", "space_group": "P-1", "property": "orbital make-up of the electronic states", "method": {"name": "r²SCAN+U+rVV10 (U = 1.7 eV on Mn), with Löwdin's projections of the states", "program": "our DFT code", "known_error": "In our tests on eleven compounds of Cr to Ni, VASP's U, which acts on other orbitals than our DFT code's, gave the d states 1 to 9 points more of the valence edge, in one made the lowest empty state another band's, and moved the d states' centre up by up to 0.4 eV and the anion's p down by up to 0.6 in the five where those were compared, while another choice of orbitals often changes a share by 10 to 60% of itself."}, "notes": ["Our DFT code projects the states on free atoms' orbitals, made orthogonal by Löwdin's method, and our own script averages over energy, so counts and shares are approximate.", "A shell's centre is the mean energy of the middle 80% of its filled states, over all its element's atoms, and its marks are the means around their 10% and 90% points. Its count includes its share of the bonds, so a formally empty shell has one too.", "Energies are from the valence-band top, and states are counted down to −12 eV, or −17 for Tl 6s, Tl 6p, Sn 5s, Sn 5p and Cl 3p. A shell may have gaps between its marks, so its centre is a mean and needn't be a level. Weight in a distant band can pull a mark far out, and the centre too.", "The U lowers the filled states of the shell that it acts on and raises the empty ones, so these figures depend on its size.", "The shares of the highest filled and the lowest empty state are means over any states that are degenerate with them. Those within 0.3 eV can differ, since a flatter band nearby can outweigh that state.", "The rest of the states lies in shells that aren't named, such as most elements' outer s, or in no orbital, as between the atoms. Most metals' empty p shells aren't projected on, so their neighbours' counts and shares take in part of that weight.", "These states are calculated without spin–orbit coupling, which would split Sn 5p and Tl 6p.", "The remaining notes are on the crystal's structure and ground state.", "In our tests on five chlorides and bromides, the gap in r²SCAN with a U was up to 1.5 eV too narrow.", "r²SCAN+U+rVV10 can choose the wrong magnetic order, or give one to a crystal that really has none."], "caution": "The crystal's structure or ground state is in some doubt; see the notes after the results.", "structure": {"cell": {"a": 6.442, "b": 6.36, "c": 8.292, "alpha": 85.69, "beta": 71.48, "gamma": 85.21}, "sites": [["Tl", "1a", 0, 0, 0], ["Mn", "1b", 0, 0, 0.5], ["Sn", "2i", 0.391, 0.4482, 0.265], ["Cl", "2i", 0.0852, 0.276, 0.6239], ["Cl", "2i", 0.2087, 0.7752, 0.6265], ["Cl", "2i", 0.2434, 0.5293, 0.0032], ["Cl", "2i", 0.3554, 0.0588, 0.2226]], "relaxed_in": "r²SCAN+U+rVV10 (U = 1.7 eV on Mn)", "starting_structure": "a calculated one from the Alexandria database"}, "values": {"filled_shells": {"Tl 6s": {"electrons_per_atom": 2.0, "centre_eV": -3.17, "lower_mark_eV": -4.7, "upper_mark_eV": -0.9}, "Tl 6p": {"electrons_per_atom": 0.7, "centre_eV": null, "lower_mark_eV": null, "upper_mark_eV": -1.5}, "Mn 3d": {"electrons_per_atom": 5.1, "centre_eV": -3.9, "lower_mark_eV": -4.9, "upper_mark_eV": -1.6}, "Sn 5s": {"electrons_per_atom": 1.9, "centre_eV": -4.38, "lower_mark_eV": -7.6, "upper_mark_eV": -0.3}, "Sn 5p": {"electrons_per_atom": 1.4, "centre_eV": null, "lower_mark_eV": null, "upper_mark_eV": -0.9}, "Cl 3p": {"electrons_per_atom": 5.4, "centre_eV": -2.31, "lower_mark_eV": -4.4, "upper_mark_eV": -0.9}}, "shares_within_0.3_eV_of_the_valence_band_top_percent": {"Cl 3p": 59, "Sn 5s": 28, "Sn 5p": 9, "Mn 3d": 2, "Tl 6s": 1, "the rest": 1}, "shares_within_0.3_eV_of_the_conduction_band_bottom_percent": {"Cl 3p": 56, "Mn 3d": 36, "Sn 5p": 3, "Sn 5s": 2, "the rest": 3}, "shares_of_the_highest_filled_state_percent": {"Cl 3p": 63, "Sn 5s": 28, "Sn 5p": 7, "Tl 6s": 1, "the rest": 1}, "shares_of_the_lowest_empty_state_percent": {"Cl 3p": 51, "Mn 3d": 34, "Sn 5s": 6, "Sn 5p": 5, "the rest": 3}, "other_spins_edge_below_the_valence_band_top_eV": 0.0, "other_spins_edge_above_the_conduction_band_bottom_eV": 2.33, "top_and_bottom_have_opposite_spins": false}, "ground_state": {"method": "r²SCAN+U+rVV10", "program": "our DFT code", "energy_above_hull_meV_per_atom": 122, "magnetic_order": "ferromagnetic", "kind_of_order_is_decided_in_this_method": false}, "notes_on_the_results": {"notes": ["Part of Tl 6p lies far down, among the s bands, which pull its lower mark down to −15.0 eV, and can pull its centre too, which comes out at −5.46 eV, so neither is given as a value.", "Part of Sn 5p lies far down, among the s bands, which pull its lower mark down to −14.8 eV, and can pull its centre too, which comes out at −4.51 eV, so neither is given as a value.", "The remaining notes are on the crystal's structure and ground state.", "The crystal's relaxation moved far from the starting structure.", "The magnetic order is undecided, since the lowest states are too close to rank with confidence.", "The gap depends on the order: in r²SCAN+U+rVV10 and on the same k-points, another state, with opposed spins and no net moment, has a gap that is 0.06 eV wider.", "The electrons with a U may settle in several states, and this is the lowest that a search found in this cell."]}, "run_times": {"this_property": ["Our DFT code, r²SCAN+U+rVV10 single point with density of states (12 atoms, 100 k-points, 567-point k-mesh for the density of states, spin-polarised): 62 s on 16 vCPUs (AMD EPYC)."]}}